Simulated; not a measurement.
{"formula": "HfO2", "space_group": "Pnma", "property": "self-trapping of a carrier as a small polaron", "of": {"carrier": "electron"}, "method": {"name": "r²SCAN supercell at one k-point, searched from several distortions in PBEsol, with the carrier's self-interaction avoided by taking its energy from an orbital of the distorted, neutral cell and its forces from a run with a twentieth of it", "program": "VASP 6.6.1, with our DFT code for the permittivities", "known_error": "In 34 cases in oxides and halides, of which only three were free holes, it agreed with measurement on whether a carrier traps itself."}, "notes": ["A starting distortion around a single atom was calculated for Hf, and for no other element.", "The values leave out spin–orbit coupling.", "The remaining notes are on the crystal's structure and ground state.", "The gap in r²SCAN is typically 20 to 30% too narrow, by our tests."], "values": {"trapping_energy_eV": 0.0}, "structure": {"cell": {"a": 5.541, "b": 3.317, "c": 6.468}, "sites": [["Hf", "4c", 0.2479, 0.25, 0.109], ["O", "4c", 0.3602, 0.25, 0.4244], ["O", "4c", 0.4775, 0.25, 0.8404]], "relaxed_in": "r²SCAN", "starting_structure": "a calculated one from the Materials Project"}, "ground_state": {"method": "r²SCAN", "program": "our DFT code", "energy_above_hull_meV_per_atom": 116, "magnetic_order": "none"}, "notes_on_the_results": {"notes": ["The supercell has 96 atoms, and its images lie 10.8 Å apart. In that cell, at one mean-value k-point, away from Γ, VASP relaxed two starting distortions with PBEsol, in which none bound the electron, and then the likeliest of them with r²SCAN. In r²SCAN, at that k-point, the undistorted cell's lowest empty orbital is 94% on Hf and 6% on O, counting only what lies within spheres about the atoms, which would miss much of it if it is s-like.", "No self-trapped electron was found. From the likeliest starting structure it spread too far to count as localised in both functionals, even when the forces that it exerts on the atoms were artificially increased. So the trapping energy is given as 0. A large polaron, wider than the cell, isn't ruled out.", "The remaining notes are on the crystal's structure and ground state.", "The crystal lies 116 meV per atom above another structure of this formula, a measured one (COD 1528988) in space group P2_1/c."]}, "run_times": {"this_property": ["Our DFT code, r²SCAN single point (12 atoms, 72 k-points): 4 s on 4 vCPUs (Intel Xeon 6975P-C).", "Our DFT code, r²SCAN DFPT Γ-point phonons, permittivity and Born charges with their ground state (12 atoms, 72 k-points, further k-points of its own for the field's response): 21 s on 16 vCPUs (AMD EPYC).", "pydefect, finite-size charge corrections: 2 s on 4 vCPUs (Intel Xeon)."]}}